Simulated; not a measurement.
{"formula": "Rb2Ni3Te4", "space_group": "Fmmm", "property": "relaxed structure and formation energy", "method": {"name": "r²SCAN+rVV10", "program": "dft"}, "notes": ["A learned potential took the relaxation's first steps, and DFT finished it. No distortion of lower symmetry was looked for, except any that an order of spins or orbitals brings, so the crystal may be unstable against one.", "The values with spin–orbit coupling rest on a further run, with no atom moved. All the others leave it out.", "The hull is built from a list of measured and predicted phases of these elements, in the same method. Most of those were relaxed by a learned potential and then loosely by DFT, which in a few left the potential's cell as it was.", "In our tests the cohesive energies of 22 transition metals missed by 0.4 eV per atom on average, and a compound carries its elements' errors in proportion.", "A label such as Ni1 counts that element's sites, in the structure's order.", "The formation energy is relative to bcc Rb, ferromagnetic fcc Ni and trigonal Te.", "Without spin–orbit coupling, a narrow gap in r²SCAN+rVV10 of a compound of Sb, Te, Hg or Tl can be too wide as well as too narrow."], "caution": "Some of these results are doubtful; see the notes after them.", "values": {"formation_energy_eV_per_atom": -0.519, "energy_above_hull_meV_per_atom": 33, "cohesive_energy_eV_per_atom": 3.45, "band_gap_eV": 0.34, "gap_is_direct": false, "least_direct_gap_eV": 0.54, "density_g_per_cm3": 5.56, "volume_Å3_per_atom": 28.44, "magnetic_order": "none", "formation_energy_with_spin_orbit_eV_per_atom": -0.512, "band_gap_with_spin_orbit_eV": 0.33, "least_direct_gap_with_spin_orbit_eV": 0.54, "dimensions_of_bonding": 3, "is_polar": false, "nearest_neighbours_Å": {"Ni–Te": 2.49, "Rb–Te": 3.76}, "neighbours": {"Rb": "8 Te (4 at 3.76, 2 at 3.80 and 2 at 3.83 Å) and 6 Ni (2 at 3.80 and 4 at 3.82 Å)", "Ni1": "4 Te at 2.49 Å [NiTe₄ square, angles 82 to 98°]", "Ni2": "4 Te at 2.50 Å [NiTe₄ square, angles 82 to 98°]", "Te": "3 Ni (1 at 2.49 and 2 at 2.50 Å) and 4 Rb (2 at 3.76, 1 at 3.80 and 1 at 3.83 Å)"}, "shortest_distances_of_other_pairs_Å": {"Ni–Ni": 3.24, "Rb–Rb": 3.97}, "lowest_mixture_of_other_formulas": [{"formula": "Ni3Te2", "space_group": "R32", "share_of_atoms": 0.556, "formation_energy_eV_per_atom": -0.168, "structure_is_by_analogy": true}, {"formula": "Rb2Te2", "space_group": "Pbam", "share_of_atoms": 0.444, "formation_energy_eV_per_atom": -1.033, "structure_is_from": "the Materials Project"}], "energy_above_that_mixture_meV_per_atom": 33}, "structure": {"cell": {"a": 6.482, "b": 11.326, "c": 13.947}, "sites": [["Rb", "8i", 0, 0, 0.3575], ["Ni", "4a", 0, 0, 0], ["Ni", "8e", 0.25, 0.25, 0], ["Te", "16m", 0, 0.1655, 0.1178]], "relaxed_in": "r²SCAN+rVV10", "before_relaxation": {"source": "a calculated one from the Alexandria database", "space_group": "Fmmm", "cell": {"a": 6.622, "b": 11.43, "c": 14.497}, "sites": [["Rb", "8i", 0, 0, 0.3581], ["Ni", "4a", 0, 0, 0], ["Ni", "8e", 0.25, 0.25, 0], ["Te", "16m", 0, 0.1664, 0.1134]]}}, "notes_on_the_results": {"notes": ["With a gap as narrow as this crystal's, r²SCAN+rVV10 can put the wrong valley lowest, as it does in Ge.", "Through its 4 Te, each Ni shares edges with 4 Ni. That count leaves out Rb.", "The Ni₃Te₂ in the mixture lies 9 meV per atom below a measured form, which is in space group P2_1/m (COD 1533591).", "Another structure of this formula, one built by analogy with a form of Rb₂Ni₃Se₄, in space group Fddd, lies 1 meV per atom below the crystal, which counts as a tie, and has nearly the same volume.", "No lower state came from starting with parallel spins.", "The band gap is indirect, from a point near k = (0.65, 0, 0) to a point near k = (0.45, 0, 1). The least direct gap lies at a point near k = (0.67, 0, 0). Here k is in the reciprocal axes of the conventional cell."], "on_the_method": {"known_error": "On compounds with a large volume per atom in our tests, it missed measured formation enthalpies by 0.06 eV per atom and volumes by 1.7% on average. Its competing phases and elements may have used any of our builds. Put on one zero, their energies agreed within 0.13 meV per atom in nine of ten, but about one magnetic run in fifty ended in another state."}}, "run_times": {"relaxation_and_ground_state": ["The learned potential PET-OMat, first guess at the structure, which DFT may not use (9 atoms): 6 s on 4 vCPUs (AMD EPYC).", "r²SCAN+rVV10 single point, 6 runs (9 atoms): from 9 s (4×4×4 k-mesh, light settings) to 27 s (6×6×6 k-mesh) on 4 vCPUs (Intel Xeon), summing to 1.7 min.", "r²SCAN+rVV10 relaxation (9 atoms, 84 k-points, 5 steps): 8 s on 16 vCPUs (Intel Xeon).", "r²SCAN+rVV10 single point with band energies (9 atoms, 5×5×5 k-mesh, bands at 100 k-points): 9 s on 16 vCPUs (Intel Xeon).", "r²SCAN+rVV10 single point with band energies (9 atoms, 5×5×5 k-mesh, bands at 31 k-points): 31 s on 4 vCPUs (Intel Xeon).", "r²SCAN+rVV10+SOC single point with band energies (9 atoms, 4×4×4 k-mesh, bands at 14 k-points): 16 s on 16 vCPUs (Intel Xeon).", "Together these used 18 vCPU-minutes."]}}